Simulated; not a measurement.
{"formula": "Ba3Ca4Sn4", "space_group": "Immm", "property": "band gap", "method": {"name": "HSE06, without phonons or spin–orbit coupling, but for the values that name the coupling", "program": "dft", "known_error": "In our tests on 27 semiconductors to which it gave under 1 eV, HSE06 missed the measured gap by 0.2 eV on average."}, "notes": ["The change that spin–orbit coupling makes to the gap is from HSE06 made self-consistent with it.", "Coordinates of k are in the reciprocal axes of the conventional cell."], "values": {"band_gap_eV": 0.38, "gap_type": "indirect", "valence_top_at": "zone-boundary point k = (0, 0.5, 0.5)", "conduction_bottom_at": "zone-boundary point k = (0, 0, 1)", "least_direct_gap_eV": 0.47, "least_direct_gap_at": "zone-boundary point k = (0, 0.5, 0.5)", "band_gap_with_spin_orbit_eV": 0.33, "least_direct_gap_with_spin_orbit_eV": 0.42}, "structure": {"cell": {"a": 5.335, "b": 8.456, "c": 17.888}, "sites": [["Ba", "2a", 0, 0, 0], ["Ba", "4j", 0.5, 0, 0.3899], ["Ca", "8l", 0, 0.2907, 0.326], ["Sn", "4h", 0, 0.1799, 0.5], ["Sn", "4i", 0, 0, 0.2109]], "relaxed_in": "r²SCAN", "starting_structure": "a calculated one from the Alexandria database"}, "ground_state": {"method": "r²SCAN", "program": "dft", "energy_above_hull_meV_per_atom": 12, "band_gap_eV": 0.28, "band_gap_with_spin_orbit_eV": 0.24, "magnetic_order": "none"}, "notes_on_the_results": {"notes": ["The coupling changes the ground state's gap by at most a third, and on average narrows its direct gaps by under a third of the least one, so the bands are taken not to be inverted by it."]}, "run_times": {"this_property": ["HSE06 single point with band energies, 12 runs (11 atoms): from 15 s (9 k-points, bands at 5 k-points) to 35 s (32 k-points, bands at 15 k-points) on 16 vCPUs (AMD EPYC), summing to 4.9 min.", "HSE06+SOC single point with band energies, 2 runs (11 atoms, 32 k-points): 95 s (bands at 1 k-point) and 2.4 min (bands at 7 k-points) on 32 vCPUs.", "Together these used 3.4 vCPU-hours."]}}